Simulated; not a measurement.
{"formula": "In", "space_group": "Fm-3m", "property": "sound speeds, the Debye temperature, and rough estimates of the thermal conductivity", "method": {"name": "Christoffel's equation for sound, starting from the crystal as relaxed in r²SCAN+D3", "program": "dft", "in_general": "The elastic constants, from strained cells in the ground state's own method, give the speeds and the Debye temperature. Cahill's model gives the conductivity of a glass, and Slack's formula a rough one for the crystal, with no scattering calculated and the anharmonicity guessed from Poisson's ratio. In our test on 51 measured crystals, with r²SCAN's elastic constants, Slack's was typically off by a factor of 2.6, either way. The ground state's own program gives the stresses. Our own scripts fit the elastic constants to them, and apply the published formulas."}, "caution": "Some of these results are doubtful; see the notes after them.", "structure": {"cell": {"a": 4.681}, "sites": [["In", "4a", 0, 0, 0]], "relaxed_in": "r²SCAN+D3", "starting_structure": "a measured one from the Crystallography Open Database"}, "values": {"longitudinal_sound_speed_of_a_polycrystal_in_km/s": null, "shear_sound_speed_of_a_polycrystal_in_km/s": null, "Debye_mean_of_the_sound_speeds_in_km/s": null, "highest_sound_speed_in_any_direction_in_km/s": null, "lowest_sound_speed_in_any_direction_in_km/s": null, "acoustic_impedance_of_a_polycrystal_in_MRayl": null, "Debye_temperature_from_the_elastic_constants_in_K": null, "least_lattice_thermal_conductivity_at_300_K_by_Cahill's_model_in_W/(m_K)": null, "lattice_thermal_conductivity_at_300_K_by_Slack's_formula_in_W/(m_K)": null}, "notes_on_the_results": {"notes": ["Sound, from the elastic constants by the DFT code's r²SCAN+D3: there are no speeds to give.", "Elastic constants in GPa (atoms relaxed under strains of about 2%): C₁₁ = 44.7, C₁₂ = 46.5, C₄₄ = 6.1.", "The crystal is mechanically unstable, and has no moduli: a strain in the proportions ε₁ = ε₂ = −0.5, ε₃ = 1 lowers its energy. That strain's stiffness is so near zero that a small error could reverse this."]}, "run_times": {"this_calculation": ["r²SCAN+D3 relaxation in a fixed cell for the elastic constants, 2 runs (1 atom, 25×25×25 k-mesh, 1 step): 9 to 18 s each on 16 vCPUs (Intel Xeon)."]}}